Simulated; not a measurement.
{"formula": "Sr5Cr2N6", "space_group": "C2/c", "property": "lattice thermal conductivity", "of": {"temperature_K": 600}, "method": {"name": "the phonons' Boltzmann equation with three-phonon, four-phonon and isotope scattering but none by spins, and wave-like tunnelling between branches, on forces from r²SCAN", "program": "The DFT code, phono3py 4.13 and FourPhonon 1.3, with our own scripts for the force constants", "known_error": "In our test of r²SCAN near 300 K on 7 crystals with such strongly damped phonons, it was typically a factor of 1.4 from the measured value, and mostly too low. None of those was a metal or a magnet, or held hydrogen."}, "notes": ["The crystal is taken as perfectly ordered, and any mixing of its elements on one kind of site, as in a solid solution, would usually lower the conductivity, and greatly if their masses differ widely.", "The conductivity is a mean over directions, for the perfect lattice as it is at 0 K, whether or not that survives to this temperature.", "The force constants were fitted to the forces in 70 randomly displaced supercells, without the long-range forces of Born charges, for which the crystal's gap in r²SCAN is too narrow.", "The forces are those of the antiferromagnetic state that was calculated, at 0 K. Heat that the spins carry is left out, and so is their scattering of phonons. That scattering would lower the lattice's part, above all where the spins are disordered. In our test at 300 K, MnF₂, MnO and MnTe, and NiO and Fe₂O₃ with a U, came out at 0.7 to 1.4 times their measured conductivities, but Cr₂O₃ at 3.4 times.", "The strongest bonds set the cubic forces' share, which says little of a loosely held atom.", "The carriers' medians are weighted by the heat that each mode carries, and that of the free path needn't be the product of the other two. These medians follow whichever modes still carry the heat, so more scattering can raise them.", "Branches are counted from the lowest at each wavevector.", "The phonons' mesh has 210 wavevectors, and a listed mode's share of the heat is that of all its equivalent wavevectors together. The modes nearest Γ also stand for the longer waves that the mesh misses, so their shares, and those of the lowest frequencies, depend on the mesh. The four-phonon rates are sampled at random, so the lifetime and share of a mode that is scattered mostly that way can be far off.", "Tunnelling between branches is in the conductivity, and is left out of the shares of the heat and of the medians.", "An element's sites are numbered in the order in which the structure lists them.", "The heat capacity and the diffusivity too are the vibrations' alone.", "Wavevectors q are in the reciprocal axes of the conventional cell.", "The remaining notes are on the crystal's structure and ground state.", "r²SCAN can choose the wrong magnetic order, or give one to a crystal that really has none."], "caution": "Some of these results are doubtful; see the notes after them.", "structure": {"cell": {"a": 10.252, "b": 6.514, "c": 13.527, "beta": 101.35}, "sites": [["Sr", "4e", 0, 0.1128, 0.25], ["Sr", "8f", 0.0684, 0.2348, 0.9969], ["Sr", "8f", 0.1583, 0.4159, 0.7161], ["Cr", "8f", 0.2246, 0.3628, 0.4277], ["N", "8f", 0.0636, 0.4477, 0.3724], ["N", "8f", 0.1509, 0.0483, 0.6427], ["N", "8f", 0.2234, 0.0668, 0.436]], "relaxed_in": "r²SCAN", "starting_structure": "a calculated one from the Materials Project"}, "values": {"conductivity_W_per_m_K": 0.9, "conductivity_by_axis_W_per_m_K": {"a": 0.95, "b": 0.83, "c": 0.9}, "isotopically_pure_conductivity_W_per_m_K": 0.9, "conductivity_in_100_nm_grains_W_per_m_K": 0.86, "conductivity_by_axis_within_one_100_nm_grain_W_per_m_K": {"a": 0.92, "b": 0.78, "c": 0.87}, "frequency_below_which_heat_is_carried_in_100_nm_grains_cm-1": {"50%": 72, "90%": 302}, "percent_of_heat_by_the_lowest_three_branches_in_100_nm_grains": 38, "lattice_thermal_diffusivity_mm2_per_s": 0.39, "isochoric_heat_capacity_MJ_per_m3_K": 2.3, "heat_carriers": {"median_free_path_nm": 1.8, "median_speed_km_per_s": 1.7, "median_lifetime_ps": 1.3, "percent_of_heat_capacity_that_carries_half_the_heat": 1.9}, "frequency_below_which_heat_is_carried_cm-1": {"50%": 64, "90%": 268}, "percent_of_heat_by_frequency_cm-1": {"0 to 50": 40, "50 to 100": 25, "100 to 150": 14, "150 to 200": 10, "200 to 250": 1, "250 to 300": 1, "300 to 350": 1, "350 to 400": 2, "400 to 450": 2, "over 450": 4}, "percent_of_heat_by_branch": {"1": 11, "2": 24, "3": 8, "4": 5, "5": 6, "6": 2, "7 to 78": 44}, "modes_that_carry_the_most_heat": [{"branch": 2, "at": "q = (0, 1/7, 0)", "equivalent_wavevectors": 2, "frequency_cm-1": 25, "speed_km_per_s": 3.3, "lifetime_ps": 13, "percent_of_heat": 4.7}, {"branch": 2, "at": "q = (0, 0, 1/3)", "equivalent_wavevectors": 2, "frequency_cm-1": 27, "speed_km_per_s": 2.9, "lifetime_ps": 10, "percent_of_heat": 3.7}, {"branch": 2, "at": "q = (1/5, 1/7, 0)", "equivalent_wavevectors": 4, "frequency_cm-1": 30, "speed_km_per_s": 2.9, "lifetime_ps": 6.7, "percent_of_heat": 3.2}, {"branch": 2, "at": "q = (1/5, 0, 0)", "equivalent_wavevectors": 2, "frequency_cm-1": 19, "speed_km_per_s": 2.8, "lifetime_ps": 13, "percent_of_heat": 3.0}, {"branch": 3, "at": "q = (0, 1/7, 0)", "equivalent_wavevectors": 2, "frequency_cm-1": 34, "speed_km_per_s": 4.1, "lifetime_ps": 5.0, "percent_of_heat": 2.9}, {"branch": 1, "at": "q = (0, 0, 1/3)", "equivalent_wavevectors": 2, "frequency_cm-1": 24, "speed_km_per_s": 2.7, "lifetime_ps": 7.3, "percent_of_heat": 2.3}, {"branch": 1, "at": "q = (1/5, 0, −1/3)", "equivalent_wavevectors": 2, "frequency_cm-1": 31, "speed_km_per_s": 2.9, "lifetime_ps": 7.0, "percent_of_heat": 2.1}, {"branch": 1, "at": "q = (1/5, 0, 0)", "equivalent_wavevectors": 2, "frequency_cm-1": 18, "speed_km_per_s": 2.7, "lifetime_ps": 8.7, "percent_of_heat": 1.8}], "heat_capacity_weighted_anharmonic_linewidth_percent_of_frequency": 5.9, "cubic_forces_at_classical_thermal_displacements_percent_of_harmonic": 21, "four_phonon_percent_of_heat_carrying_phonons_scattering": 23, "tunnelling_percent_of_conductivity": 48}, "ground_state": {"method": "r²SCAN", "program": "dft", "energy_above_hull_meV_per_atom": 67, "magnetic_order": "antiferromagnetic"}, "notes_on_the_results": {"notes": ["The conductivity would be 25% higher without four-phonon scattering, and unchanged in the relaxation-time approximation.", "Our own correction for the longest sound waves, which phono3py's mesh samples poorly, gives 7% of the conductivity.", "The grains' walls are taken to scatter every phonon. The conductivity in grains includes 0.43 W/(m K) of tunnelling, which was calculated again with the walls' scattering added to the modes' widths. The values by axis within one grain include tunnelling.", "Tunnelling isn't calculated again for the mean values without four-phonon scattering and with one isotope of each element, but is held at 0.43 W/(m K).", "By the fitted force constants, the lowest optical mode at Γ is 50 cm⁻¹, moving the atoms mostly along a, with 94% of its kinetic energy on Sr (90% on Sr2); and the lowest mode of the waves that double the cell, at q = (0, 0, 1/2), is 34 cm⁻¹, moving the atoms mostly along a, with 82% of its kinetic energy on Sr (44% on Sr2 and 24% on Sr3) and 11% on Cr. Under 40 cm⁻¹ the fit can be off by tens of cm⁻¹, and can hide a weak instability. A mode can be low because its atoms are heavy, so these shares needn't show which atom is held most loosely.", "At 600 K its phonons are strongly damped. Heat then also shifts their frequencies, which is left out, and can change the value by a third or more.", "A separate calculation of its harmonic spectrum, by frozen waves, found no imaginary mode at its own wavevectors.", "The remaining notes are on the crystal's structure and ground state.", "Calculated moments can open a gap as narrow as this crystal's in one that is really a metal, as r²SCAN's do in TaSe₂, though a real gap may also be wider."]}, "run_times": {"this_property": ["Drawing of randomly displaced supercells: 5 s on 4 vCPUs (Intel Xeon).", "r²SCAN single point, 74 runs (spin-polarised): from 70 s (78 atoms, 16 k-points) to 23 min (130 atoms, 36 k-points) on 16 vCPUs, summing to 6.5 h.", "phono3py and FourPhonon, phonon Boltzmann transport with three-phonon scattering and randomly sampled four-phonon processes, after a fit of force constants to given forces (26 atoms, 210 three-phonon q-points): 7.4 min on 16 vCPUs (AMD EPYC).", "Together these used 106 vCPU-hours."]}}